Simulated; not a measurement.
{"formula": "BaF2", "space_group": "Fm-3m", "property": "spin–orbit splittings at the band edges", "method": {"name": "r²SCAN with spin–orbit coupling", "program": "dft", "known_error": "In our tests on 11 semiconductors with no atom heavier than tellurium, r²SCAN's split-off energies were typically 5% under the measured ones (in Carrier and Wei, arXiv:cond-mat/0403409), while its gaps are usually too narrow, and its spin splittings have had only one test against measurement (Sakano et al., arXiv:1205.3005)."}, "notes": ["The bands, and so the gap, were made self-consistent with spin–orbit coupling, with no atom moved.", "The crystal has an inversion, which with time reversal keeps every level twofold, so no band's spins are split.", "Coordinates of k are in the reciprocal axes of the conventional cell.", "The remaining notes are on the crystal's structure and ground state.", "The gap of a halide in r²SCAN is typically 25 to 35% too narrow, by our tests."], "values": {"r²SCAN_gap_without_the_coupling_eV": 7.41, "r²SCAN_gap_with_the_coupling_eV": 7.4, "valence_top_at": "near k = (0.48, 0.46, 0)", "conduction_bottom_at": "Γ", "valence_spin_splitting_meV": 0, "valence_spin_splitting_coefficient_α_eV_Å": 0, "conduction_spin_splitting_meV": 0, "conduction_spin_splitting_coefficient_α_eV_Å": 0}, "measured": ["The measured band gap is 11 eV, at an unstated temperature, taken here to be of the form with space group Fm-3m (quoted by Foster et al., Physical Review B, 2009).", "Another published value of the band gap is 10.6 eV, at 298 K, by two-photon absorption, taken here to be of the form with space group Fm-3m (Tsujibayashi et al., Applied Physics Letters, 2002).", "A measured gap includes the effects of vibrations and of spin–orbit coupling, which usually narrow it, and an optical one is lower again by the exciton's binding. Where the gap is indirect, a value that isn't said to be direct or indirect may be the lowest direct gap.", "Measured: band gap 10.59 eV (fluorite, low temperature).", "Measured: band gap 10.5 eV."], "structure": {"cell": {"a": 6.195}, "sites": [["Ba", "4a", 0, 0, 0], ["F", "8c", 0.25, 0.25, 0.25]], "relaxed_in": "r²SCAN", "starting_structure": "a measured one from the Crystallography Open Database"}, "ground_state": {"method": "r²SCAN", "program": "dft", "energy_above_hull_meV_per_atom": 0, "magnetic_order": "none"}, "notes_on_the_results": {"notes": ["Without the coupling, neither edge is a threefold level that lies clear of the other bands, so no split-off energy is given."]}, "run_times": {"this_property": ["r²SCAN+SOC single point with band energies (3 atoms, 6×6×6 k-mesh, with a search for the band edges): 19 s on 4 vCPUs (Intel Xeon)."]}}